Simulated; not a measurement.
{"formula": "Sc4B3C4", "space_group": "Cmmm", "property": "optical response and colour of a metal", "method": {"name": "r²SCAN", "program": "dft", "known_error": "In our tests on 21 metals, its reflectance near 633 nm missed the measured one by 4 percentage points in the median, but by 19 to 28 in copper, TiN and AuAl₂, and in an earlier test by 38 in VN."}, "notes": ["The spectrum is that of independent particles, without local fields or spin–orbit coupling. The free electrons' damping isn't calculated, but taken as 0.1 eV. The transitions between bands are smeared by 0.1 eV, and their lifetimes, which would smooth peaks and dips, are left out.", "A reflectance is a flat surface's at normal incidence, and the colour is that of its mirror reflection in daylight. They and ε are means over polarisations. The film is free-standing and has that mean ε, and the sunlight is AM1.5G. The sphere is far smaller than the wavelength, and a value for a range is a mean over photon energy. The dip is the lowest clear local minimum from 390 to 750 nm, and its place is only rough.", "The lowest plasmon is taken as the first energy at which ε₁ rises through zero with an ε₂ under 2, or under 5 if that zero is sharp. The strongest peak of energy loss can lie far higher. Over 8 eV ε₁ often grazes zero, so the plasmon can be many eV wide, and another zero could have counted. Its energy hasn't been tested against measurement."], "values": {"unscreened_plasma_energy_of_free_electrons_eV": 3.54, "least_unscreened_plasma_energy_over_polarisations_eV": 2.47, "polarisation_of_plasmon_and_onset": "along a", "lowest_plasmon_eV": 12.09, "interband_onset_eV": null, "reflectance_percent": {"450 nm": 30, "550 nm": 32, "633 nm": 33, "650 nm": 33}, "permittivity_at_633_nm": {"ε1": 5.8, "ε2": 8.7}, "dip_in_reflectance": {"wavelength_nm": 460, "reflectance_percent": 30}, "interband_ε2": {"0.5 eV": 20, "0.75 eV": 16, "1 eV": 12, "1.25 eV": 9.8, "1.5 eV": 9.1, "2 eV": 8.8, "3 eV": 9.1, "5 eV": 6.5}, "colour_CIELAB": {"L*": 64, "a*": 2, "b*": 3, "C*": 3}, "sunlight_absorbed_by_an_opaque_piece_percent": 58, "daylight_through_a_10_nm_film_percent": 43, "width_of_hyperbolic_range_eV": 0.0, "absorption_of_a_small_sphere_in_water_um2_per_um3": {"400 to 700 nm": 14, "700 to 1350 nm": 11}, "mean_interband_ε2_from_800_to_2500_nm": 13}, "structure": {"cell": {"a": 3.254, "b": 22.945, "c": 3.323}, "sites": [["Sc", "4i", 0, 0.1727, 0], ["Sc", "4j", 0, 0.4271, 0.5], ["B", "2a", 0, 0, 0], ["B", "4j", 0, 0.27, 0.5], ["C", "4i", 0, 0.0635, 0], ["C", "4j", 0, 0.335, 0.5]], "relaxed_in": "r²SCAN", "starting_structure": "a guess, made by putting other elements into another crystal's structure, and relaxing or resizing it with learned potentials"}, "ground_state": {"method": "r²SCAN", "program": "dft", "energy_above_hull_meV_per_atom": 24, "magnetic_order": "none"}, "notes_on_the_results": {"notes": ["The free electrons' plasma energy is 3.54 eV (4.1 along a, 2.5 along b and 3.9 along c). The plasmon is given for light polarised along a, where the crystal conducts best. That polarisation's ε₁ first rises through zero at 1.70 eV, but with an ε₂ of 5.4 that is too damped to count as a plasmon. The lowest zero that is sharp, or has little loss, is the plasmon at 12.09 eV.", "Up to 8 eV, the mean ε₂ of the transitions between bands has a local peak of 10 at 3.3 eV. For light polarised along a, the ε₂ of the transitions between bands is already over 1 at 0.3 eV, the lowest energy that is looked at, so no onset is given. A clear window, in which it stays under 1 just above the plasmon, is looked for only where the plasmon lies under 5 eV.", "At 633 nm, by axis, ε is 2.9 + 5.7i along a, 12 + 13i along b and 2.5 + 7.3i along c. Depending on the polarisation, it reflects 26% along a, 42% along b and 32% along c, a contrast of 15 points by the unrounded values.", "Between 0.5 and 5 eV, a small sphere of it in water absorbs with its most prominent peak at 2.20 eV, where its cross-section for each volume is 15 μm² per μm³ and ε is 2.2 + 5.8i for the polarisation that absorbs most. By 5 eV that cross-section has risen further, to 55. The sphere's plasmon needs ε₁ near −3.5 and a small ε₂.", "From 6.64 eV to 8 eV, the highest that is looked at, ε₁ is negative for one polarisation and positive for another, and that is the widest of several such stretches. But to count as hyperbolic it has to be larger in size than ε₂ in both, and no such range is 0.05 eV wide. Within that stretch it comes nearest at 7.20 eV, where ε is 0.37 + 5.8i along a, 2.3 + 5.3i along b and −1.2 + 5.7i along c.", "The remaining notes are on the crystal's structure and ground state.", "The crystal's relaxation began in space group P-1 with 11 atoms in the primitive cell, and ended within 0.03 Å of the higher symmetry of space group Cmmm."]}, "run_times": {"this_property": ["r²SCAN single point with independent-particle optics (11 atoms, 480 k-points, 240-point k-mesh for the optics, 97 bands, k·p interpolation between the k-points): 31 s on 16 vCPUs (AMD EPYC)."]}}